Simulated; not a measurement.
{"formula": "LiAl", "space_group": "Fd-3m", "property": "relaxed structure and ground state", "method": {"name": "r²SCAN+rVV10", "program": "dft", "in_general": "The crystal is relaxed with density functional theory in a plane-wave PAW code, using r²SCAN+rVV10, with spin. That is r²SCAN, a meta-GGA functional, with the nonlocal rVV10 term for dispersion forces. DFT starts from a learned potential's guess (PET-MAD or PET-OMat) where that lies near the starting structure, and from the starting structure too where the guess goes far. A few collinear magnetic orders are tried wherever a moment survives, and the relaxation keeps the starting symmetry unless such an order lowers it. All this is at 0 K, for perfectly ordered crystals, without zero-point energy, spin–orbit coupling or a Hubbard U."}, "structure": {"origin_choice": 2, "cell": {"a": 6.335}, "sites": [["Li", "8a", 0.125, 0.125, 0.125], ["Al", "8b", 0.375, 0.375, 0.375]], "relaxed_in": "r²SCAN+rVV10", "starting_structure": "a calculated one from the Materials Project", "before_relaxation": {"space_group": "Fd-3m", "origin_choice": 2, "cell": {"a": 6.327}, "sites": [["Li", "8a", 0.125, 0.125, 0.125], ["Al", "8b", 0.375, 0.375, 0.375]]}}, "values": {"volume_Å3_per_atom": 15.89, "density_g_per_cm3": 1.77, "formation_energy_eV_per_atom": -0.187, "cohesive_energy_eV_per_atom": 2.87, "band_gap_eV": 0.0, "magnetic_order": "none"}, "notes_on_the_results": {"notes": ["Relaxed LiAl: space group Fd-3m, 4 atoms in the primitive cell, 15.89 Å³ per atom, 1.77 g/cm³", "Neighbours: Li has 4 Li at 2.74 Å and 10 Al (4 at 2.74 and 6 at 3.17 Å). Al has 4 Al at 2.74 Å and 10 Li (4 at 2.74 and 6 at 3.17 Å).", "Formation energy: −0.187 eV per atom, from bcc Li (space group Im-3m) and fcc Al (space group Fm-3m).", "Cohesive energy: 2.87 eV per atom, from free atoms. The elements' own are Li 1.62, Al 3.74.", "Magnetism: no moments survive from a start with parallel spins.", "Band gap (r²SCAN+rVV10): none, as the valence and conduction bands overlap, by at least 0.40 eV. The density of states at the Fermi level, averaged over about 0.1 eV, is 0.16 per eV per atom."]}, "run_times": {"this_calculation": ["r²SCAN+rVV10 single point, 3 runs (4 atoms): from 6 s (8×8×8 k-mesh, light settings) to 11 s (5×5×5 k-mesh, spin-polarised) on 4 vCPUs (Intel Xeon), summing to 24 s.", "r²SCAN+rVV10 relaxation (4 atoms, 9×9×9 k-mesh, 4 steps): 7 s on 4 vCPUs (Intel Xeon).", "r²SCAN+rVV10 relaxation (4 atoms, 15×15×15 k-mesh, 4 steps): 6 s on 16 vCPUs (Intel Xeon).", "r²SCAN+rVV10 single point with band energies, 4 runs (4 atoms, 9×9×9 k-mesh): from 5 s (bands at 22 k-points) to 18 s (bands at 378 k-points) on 4 vCPUs (Intel Xeon), summing to 41 s.", "Together these used 6.4 vCPU-minutes."]}}